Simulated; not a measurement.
{"formula": "SiC", "space_group": "R3m", "property": "surface energy and band edges", "of": {"face": "(1 1 -2 0)", "termination": "SiC, with SiC at 1.54 Å beneath it as cut"}, "method": {"name": "r²SCAN on a slab, with HSE06 for the band edges that are marked so", "program": "our DFT code", "known_error": "In our tests on ten faces, ionisation energies were on average 0.4 eV off in HSE06 and 0.8 in r²SCAN, and up to 1.1 and 1.7 too low (MgO), and seven faces' affinities 0.3 and 0.4 eV off on average, and up to 0.9 and 1.2; the surface energy is untested."}, "notes": ["The band edges are the crystal's own, and leave out the face's states in the gap.", "The cut breaks 14.9 Si–C (1.88 to 1.89 Å) bonds per nm², for the two new faces together.", "The slab is bare and stoichiometric. A learned potential (PET-OMat) chose its cut and starting positions, from which r²SCAN relaxed it, with its middle held. A reconstruction may have been missed.", "The remaining notes are on the crystal's structure and ground state.", "The gap in r²SCAN is typically 20 to 30% too narrow, by our tests."], "caution": "The crystal's structure or ground state is in some doubt; see the notes after the results.", "structure": {"cell": {"a": 3.078, "c": 37.775}, "sites": [["Si", "3a", 0, 0, 0], ["Si", "3a", 0, 0, 0.1334], ["Si", "3a", 0, 0, 0.2668], ["Si", "3a", 0, 0, 0.5334], ["Si", "3a", 0, 0, 0.7334], ["C", "3a", 0, 0, 0.05], ["C", "3a", 0, 0, 0.1833], ["C", "3a", 0, 0, 0.3167], ["C", "3a", 0, 0, 0.5835], ["C", "3a", 0, 0, 0.7835]], "relaxed_in": "r²SCAN", "starting_structure": "a calculated one from the Materials Project", "slab": {"atoms": 110, "thickness_A": 16.9, "surface_cell": {"a": 5.33, "b": 12.72, "gamma": 82.0}}}, "values": {"surface_energy_J_per_m2": 3.07, "ionisation_energy_eV": 6.1, "electron_affinity_eV": 3.78, "ionisation_energy_hse06_eV": 6.46, "electron_affinity_hse06_eV": 3.61, "gap_at_face_eV": 1.13, "filled_surface_states_above_valence_top_eV": 0.42, "empty_surface_states_below_conduction_bottom_eV": 0.78, "tensile_surface_stress_averaged_over_directions_N_per_m": -1.2, "outer_atoms_move_out_from_slab_middle_A": {"C": -0.02, "Si": -0.23}}, "measured": ["Measured on SiC (6H, P63mc): electron affinity 3.45 eV.", "Measured on SiC (phase not stated): electron affinity 4 eV.", "Measured on SiC (4H, P63mc): electron affinity 3.2 eV.", "Measured on SiC (phase not stated): ionisation energy 6.46 eV (p-type; sum of electron affinity and band gap).", "Measured on SiC (cubic, F-43m): ionisation energy 7 eV (photoemission threshold).", "Measured on SiC (phase not stated): mean surface energy 2.8 J/m² (ceramic).", "Measured on SiC (hexagonal, P63mc): mean surface energy 3 J/m²."], "ground_state": {"method": "r²SCAN", "program": "our DFT code", "energy_above_hull_meV_per_atom": 0, "magnetic_order": "none"}, "notes_on_the_results": {"notes": ["The remaining notes are on the crystal's structure and ground state.", "Another structure of this formula is level with the crystal within the error of its estimate. The estimate rests on a stored DFT result in VASP's r²SCAN, shifted by a fit to the scale of our DFT code's r²SCAN. Only the shift depends on a structure that a learned potential relaxed."]}, "run_times": {"this_property": ["The learned potential PET-OMat, first guess at the structure, which DFT may not use (10 atoms): 11 s on 4 vCPUs (AMD EPYC).", "The learned potential PET-OMat, screening and relaxations of candidate slabs, 5 runs (at most 128 atoms): from 22 s (1 face) to 9.7 min (14 faces) on 16 vCPUs (AMD EPYC), summing to 18 min.", "Our DFT code, r²SCAN relaxation in a fixed cell, 2 runs (cell with vacuum): 28 s (70 atoms, 8 k-points, 5 steps) and 43 s (110 atoms, 10 k-points, 4 steps) on 16 vCPUs (AMD EPYC).", "Our DFT code, r²SCAN single point, 18 runs: from 13 s (20 atoms, 324 k-points, cell with vacuum) to 2.9 min (120 atoms, 45 k-points, cell with vacuum) on 16 vCPUs (AMD EPYC), summing to 15 min.", "Our DFT code, r²SCAN single point, 8 runs: from 7 s (10 atoms, 98 k-points) to 22 s (10 atoms, 396 k-points) on 4 vCPUs (AMD EPYC), summing to 1.9 min.", "Our DFT code, r²SCAN single point with band energies (110 atoms, 18 k-points, bands at 22 k-points, cell with vacuum): 1.7 min on 16 vCPUs (AMD EPYC).", "Our DFT code, r²SCAN single point with band energies, 2 runs (10 atoms, bands at 1 k-point): 6 s (121 k-points) and 6 s (100 k-points) on 4 vCPUs (AMD EPYC).", "Our DFT code, HSE06 single point with band energies (10 atoms, 121 k-points, bands at 2 k-points): 12 s on 16 vCPUs (AMD EPYC).", "Our DFT code, HSE06 single point (70 atoms, 8 k-points, cell with vacuum): 14 min on 16 vCPUs (AMD EPYC).", "Together these used 13 vCPU-hours.", "These runs were for 7 cuts of its faces together."]}}